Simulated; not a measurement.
{"formula": "Sr11Al4Sn3", "space_group": "Fm-3m", "property": "Mössbauer parameters", "of": {"nucleus": "119Sn"}, "method": {"name": "r²SCAN", "program": "dft", "known_error": "In our tests its isomer shifts missed 27 measured ones by 0.12 mm/s on average, and its splittings were typically a quarter off, and too large for tin(II)."}, "notes": ["The parameters are for atoms at rest. Velocities are for the γ ray of 23.87 keV. The splitting has the sign of eQVzz, for the excited level's tabulated quadrupole moment Q of −132 mb (Stone, IAEA, INDC(NDS)-0833, 2021).", "The hyperfine field rests on the calculated magnetic order, leaves out its orbital and dipolar parts, and isn't given as a value. At Sb in Pd₂MnSb it was 15% too large (Phys. Rev. C 13, OSTI 7362589).", "The isomer shift is against CaSnO₃ or SnO₂, from the density at the nucleus by a straight line that is fitted to the measured shifts of 27 sites. How well it ranks similar crystals hasn't been tested.", "Spin–orbit coupling is left out, which can move the gradients at and beside Sn. In our tests it moved some heavy elements' by next to nothing, and Bi's in Bi₂Se₃ by over half.", "The remaining notes are on the crystal's structure and ground state.", "r²SCAN can give a metal moments that are too large, or that the real one lacks, and can choose the wrong order."], "caution": "Some of these results are doubtful; see the notes after them.", "structure": {"cell": {"a": 17.402}, "sites": [["Sr", "4a", 0, 0, 0], ["Sr", "4b", 0.5, 0.5, 0.5], ["Sr", "32f", 0.3711, 0.3711, 0.3711], ["Sr", "48h", 0, 0.1661, 0.1661], ["Al", "32f", 0.1949, 0.1949, 0.1949], ["Sn", "24e", 0.2834, 0, 0]], "relaxed_in": "r²SCAN", "starting_structure": "a calculated one from the Materials Project"}, "values": {"sites": {"Sn": {"isomer_shift_mm_per_s": 1.88, "quadrupole_splitting_mm_per_s": -0.58, "Vzz_1e21_V_per_m2": 7.05, "asymmetry": 0.04, "Vzz_axis": "along ⟨100⟩ (towards a neighbouring Sr)", "contact_hyperfine_field_T": null}}}, "ground_state": {"method": "r²SCAN", "program": "dft", "energy_above_hull_meV_per_atom": 11, "magnetic_order": "ferromagnetic", "kind_of_order_is_decided_in_this_method": false}, "notes_on_the_results": {"notes": ["The run for the nuclei lost most of the crystal's weak moments, so its values aren't those of the magnetic state.", "At Sn the calculation gives a contact hyperfine field of zero.", "The remaining notes are on the crystal's structure and ground state.", "The magnetic order is undecided, since the lowest states are too close to rank with confidence.", "A distortion to a lower symmetry strains the crystal by up to 0.3% and shifts atoms by up to 0.05 Å, which is averaged out in the structure that is given."]}, "run_times": {"this_property": ["r²SCAN single point with electric field gradients, 2 runs (72 atoms, spin-polarised): 9.8 min (25 k-points) and 15 min (49 k-points) on 16 vCPUs (AMD EPYC).", "r²SCAN single point, 2 runs (72 atoms, 32 k-points, spin-polarised): 14 to 16 min each on 16 vCPUs (AMD EPYC).", "Together these used 15 vCPU-hours."]}}